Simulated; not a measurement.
{"formula": "Sc4CoPt2", "space_group": "R-3m", "property": "magnetic ordering temperature, exchange couplings and magnons", "method": {"name": "r²SCAN linear response, with a classical Monte Carlo", "program": "The DFT code and UppASD 6.0.2"}, "notes": ["The spins are turned slightly, with all the electrons free to relax, and the energy is mapped on E = −Σ J e·e over pairs of unit vectors, so a positive J favours parallel spins.", "The model leaves out anisotropy, which can hold a collinear order against a small gain.", "The Curie–Weiss temperature is much rougher than an ordering temperature, and can have the wrong sign where couplings compete.", "A coupling's neighbours are the number of such pairs that an atom of its first site has, on average.", "The values leave out spin–orbit coupling.", "The remaining notes are on the crystal's structure and ground state.", "r²SCAN puts the magnetic metals Cr, Fe and Co too low in energy beside many of their compounds, so one that has been made can seem unstable, most of all where that element is among its competing phases.", "r²SCAN can give a metal moments that are too large, or that the real one lacks, and can choose the wrong order."], "caution": "Some of these results are doubtful; see the notes after them.", "values": {"neel_temperature_K": null, "mean_field_temperature_K": null, "curie_weiss_temperature_K": -98, "model_keeps_the_order": false, "magnon_bandwidth_meV": null, "mean_spins_by_hirshfeld_partitioning_μB": {"Co": 1.23}, "chief_couplings": [{"pair": "Co–Co", "distance_Å": 4.55, "neighbours": 2, "spins": "parallel", "J_meV": -1.69}, {"pair": "Co–Co", "distance_Å": 4.55, "neighbours": 4, "spins": "opposed", "J_meV": -0.64}, {"pair": "Co–Co", "distance_Å": 7.86, "neighbours": 6, "spins": "67% opposed", "J_meV": -1.6}, {"pair": "Co–Co", "distance_Å": 7.88, "neighbours": 6, "spins": "67% opposed", "J_meV": -2.03}, {"pair": "Co–Co", "distance_Å": 10.15, "neighbours": 4, "spins": "parallel", "J_meV": -0.53}, {"pair": "Co–Co", "distance_Å": 10.15, "neighbours": 4, "spins": "opposed", "J_meV": -0.24}, {"pair": "Co–Co", "distance_Å": 10.15, "neighbours": 4, "spins": "opposed", "J_meV": -0.11}, {"pair": "Co–Co", "distance_Å": 12.03, "neighbours": 8, "spins": "half opposed", "J_meV": -0.21}, {"pair": "Co–Co", "distance_Å": 12.03, "neighbours": 16, "spins": "75% opposed", "J_meV": -0.09}, {"pair": "Co–Co", "distance_Å": 12.85, "neighbours": 4, "spins": "parallel", "J_meV": 0.52}, {"pair": "Co–Co", "distance_Å": 12.85, "neighbours": 2, "spins": "parallel", "J_meV": -0.12}, {"pair": "Co–Co", "distance_Å": 13.64, "neighbours": 4, "spins": "parallel", "J_meV": 0.51}, {"pair": "Co–Co", "distance_Å": 13.64, "neighbours": 8, "spins": "opposed", "J_meV": 0.12}, {"pair": "Co–Co", "distance_Å": 13.64, "neighbours": 6, "spins": "67% opposed", "J_meV": -0.12}]}, "structure": {"cell": {"a": 4.548, "c": 22.213}, "sites": [["Sc", "6c", 0, 0, 0.125], ["Sc", "6c", 0, 0, 0.3759], ["Co", "3a", 0, 0, 0], ["Pt", "6c", 0, 0, 0.2516]], "relaxed_in": "r²SCAN", "starting_structure": "a calculated one from the Alexandria database"}, "ground_state": {"method": "r²SCAN", "program": "dft", "energy_above_hull_meV_per_atom": 27, "magnetic_order": "antiferromagnetic"}, "notes_on_the_results": {"notes": ["In this calculation it is a metal. The spins of Co are given the atoms' own moments, by Hirshfeld's partitioning, since the DFT code's figure for the moment that turns with each is much smaller, or of the other sign. The magnons depend on that choice, and are rough.", "All of one atom's couplings add up to: Co +12.2 meV. In such a sum each counts as positive where it favours this order. The model fades them out between 12 and 24 Å, and each sum is of the faded ones, though the chief couplings are given whole. Couplings that aren't listed change these sums markedly. Pairs that the crystal's symmetry relates have different couplings in this order, which no Heisenberg model on a rigid lattice would give. The couplings are therefore averaged, and then add up to: Co +14.3 meV. In the model, parallel spins lie 20 meV per spin above this order, with the structure held.", "In the model this order is stable against every small turn, so no spiral, canting or other order lies lower. That is for the averaged couplings. With those that were calculated, a small turn lowers this order's energy markedly, so a canted state or another order may lie lower.", "In a classical Monte Carlo (UppASD) it orders at 40 K, against 55 K in mean field. Couplings that oppose this order cancel 53% of those that favour it. The Monte Carlo's figure is sensitive to errors in that share.", "Magnons, by UppASD's linear spin-wave theory without anisotropy: their band is 34 meV wide, and long waves travel at 22 km/s in the fastest direction. The long waves' speed in the slowest direction couldn't be settled. The higher magnons would be broadened by the electrons' spin flips.", "Since the couplings that were calculated leave this order far from stable, neither its ordering temperatures nor its magnons count as values.", "The response is on a k-mesh of 378 points, with a smearing of 0.1 eV.", "A metal's distant couplings converge slowly. In our test on 142 metals of up to 16 atoms, by the force theorem, a k-mesh 1.5 times as fine, with the couplings faded out by 36 Å, changed the mean-field temperature by a median 1%. It changed those stiffnesses and magnon speeds that we would give as values by a median 3%, and one in ten by over 14%, and it reversed the order's stability against small turns in 9 of the metals."]}, "run_times": {"this_property": ["r²SCAN single point (14 atoms, 54 k-points, spin-polarised, light settings): 17 s on 4 vCPUs (AMD EPYC).", "r²SCAN single point with exchange couplings (14 atoms, 378 k-points, spin-polarised): 9.1 min on 60 vCPUs (Intel Xeon).", "UppASD, classical Heisenberg Monte Carlo temperature scan with the model's ground state and spin waves (2 spins and 428 couplings per cell, supercells of some thousands of spins): 3.9 min on 2 vCPUs (AMD EPYC).", "Together these used 9.2 vCPU-hours."]}}